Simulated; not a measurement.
{"material": "amorphous Ge₁₃Se₅₇S₃₀", "family": "infrared chalcogenide glasses", "design": {"base": "Se", "second": "S", "second_percent": 30, "third": "Ge", "third_percent": 13, "fourth": null, "fourth_percent": 0}, "nominal_atomic_percent": {"Ge": 13.0, "S": 30.0, "Se": 57.0}, "method": "One cell of this glass, which learned potentials quenched from the melt and DFT then relaxed. One cell's values scatter about the glass's. The melts were cooled under a load, which was chosen to bring six trial glasses near their measured densities. So fast a quench leaves more disorder than a real glass has, and the composition may really crystallise or unmix. VASP then calculated the cells in r²SCAN+rVV10 at one k-point, without spin. A cell counts as relaxed if no force is over 0.15 eV/Å. A learned potential proposes how the ions follow a strain or a field, and directions in which it slides are pinned. That can leave one cell's modulus a fifth too high. The moduli are Voigt's averages, an upper bound. Neighbours are counted within 0.4 Å of the sum of their covalent radii but not across four-membered rings, and their means are over the atoms. The mean bond length averages each kind of bond's median. The formation energy is from the elements' crystals and molecules, whose runs had their own cutoff and k-meshes, with no correction. The electrons' responses are plain r²SCAN's. The spectrum is of independent electrons on a finer mesh, with the empty bands raised by HSE06's shift. Tauc's line is fitted where α is 100,000 to 400,000 per cm. The index is at 1550 nm, from that spectrum alone. The index leaves out the defects' absorption, below the Tauc gap or under 0.25 eV in r²SCAN. A nearly gapless cell's index can be a fifth from the others'.", "check_against_measurements": {"summary": "Against measurements on chalcogenide films and glasses, this method's mean error, and its root-mean-square error in a change, were: density 3% low and 4% (32 cases, and 1 with no value); Young's modulus 14% low and 20% (32 cases); index 7% high and 11% (18 cases); dielectric constant κ 4% high and 24% (8 cases, and 2 with no value); Tauc gap 22% low and 29% (27 cases). Over amorphous materials of all sorts, they were 1% high and 2% for 50 bond lengths, and 1% high and 13% for 53 coordination numbers. Between like materials the Tauc gap did no better than predicting no change. There were too few cases to judge dielectric constant κ. No formation energy or thermal conductivity was compared.", "properties": {"density": {"bar": "met", "least_change_taken_as_resolved": "10%"}, "Young's modulus": {"bar": "missed, with an error in a change of 20%, against a bar of 13% and 44% for predicting no change", "least_change_taken_as_resolved": "22%"}, "refractive index": {"bar": "missed, with an error in a change of 11%, against a bar of 3.5% and 22% for predicting no change", "least_change_taken_as_resolved": "13%"}, "mean bond length": {"bar": "missed, with an error in a change of 2.7% among films, against a bar of 2% and 22% for predicting no change", "least_change_taken_as_resolved": "4%"}, "mean coordination number": {"bar": "missed, with an error in a change of 13% (15% among films), against a bar of 10% and 69% for predicting no change", "least_change_taken_as_resolved": "17%"}}, "failed": {"Tauc gap, between like materials": "an error in a change of 29%, against a bar of 9% and 24% for predicting no change"}}, "atoms_in_the_cell": {"Ge": 13, "S": 30, "Se": 57}, "density_g_per_cm3": 3.576, "youngs_modulus_gpa": 9.364, "mean_coordination": 2.26, "mean_bond_length_angstrom": 2.289, "formation_energy_ev_per_atom": -0.041, "bulk_modulus_gpa": 10.059, "shear_modulus_gpa": 3.481, "failures": [], "structure_from_the_learned_potential": {"cubic_cell_side_angstrom": 14.293, "positions_angstrom": {"Ge": [[13.897, 12.468, 7.497], [3.916, 9.133, 7.998], [11.175, 7.243, 7.65], [1.648, 4.519, 11.167], [14.072, 6.394, 5.265], [3.699, 8.392, 1.356], [0.123, 7.192, 12.376], [2.978, 7.799, 10.441], [1.493, 7.239, 3.023], [10.938, 10.714, 7.709], [5.293, 12.016, 7.087], [6.434, 9.576, 13.976], [12.156, 11.301, 4.453]], "S": [[8.022, 13.905, 12.203], [1.258, 8.083, 5.061], [12.764, 2.716, 10.748], [1.487, 8.824, 1.418], [6.472, 10.31, 6.153], [6.927, 1.635, 3.298], [11.731, 12.8, 7.913], [5.192, 8.675, 6.207], [2.935, 0.459, 3.223], [1.663, 2.695, 9.873], [12.461, 10.018, 2.629], [14.008, 2.773, 9.15], [0.572, 11.554, 9.338], [11.541, 3.737, 5.945], [11.929, 6.942, 5.536], [2.635, 12.488, 13.839], [6.011, 11.693, 13.311], [4.844, 8.982, 10.042], [11.425, 13.376, 4.037], [12.242, 6.883, 0.659], [9.002, 7.801, 7.352], [9.171, 10.598, 9.048], [6.206, 12.464, 9.105], [4.728, 8.143, 13.684], [1.204, 6.048, 14.02], [14.12, 5.777, 3.094], [2.233, 7.741, 8.315], [9.912, 1.697, 8.219], [11.825, 12.727, 0.613], [0.016, 5.912, 10.539]], "Se": [[12.452, 2.647, 2.077], [6.807, 4.777, 1.263], [9.779, 12.529, 11.79], [8.991, 13.756, 1.39], [9.379, 12.689, 3.494], [7.849, 7.29, 3.975], [1.532, 9.018, 11.86], [8.453, 1.578, 11.352], [6.865, 9.704, 2.032], [8.246, 6.574, 12.615], [3.635, 6.34, 2.545], [9.724, 8.018, 2.808], [10.441, 11.409, 13.695], [13.755, 13.765, 11.942], [4.199, 5.424, 5.764], [8.353, 8.917, 12.712], [5.7, 3.359, 2.818], [8.311, 12.643, 8.583], [11.199, 5.559, 9.359], [13.395, 11.694, 10.97], [6.782, 0.031, 1.721], [1.011, 3.949, 13.381], [5.253, 2.474, 13.095], [14.201, 11.094, 5.603], [6.991, 2.97, 6.502], [0.835, 14.151, 3.391], [8.984, 4.78, 9.433], [4.044, 11.749, 12.319], [3.111, 11.284, 7.472], [5.227, 4.68, 13.812], [12.043, 1.934, 14.201], [5.273, 14.037, 5.899], [10.28, 10.269, 5.486], [4.235, 13.142, 3.944], [0.06, 1.066, 5.236], [8.631, 2.967, 13.261], [11.918, 0.703, 11.011], [7.56, 6.381, 10.346], [8.398, 6.178, 6.002], [8.16, 1.056, 7.008], [0.646, 4.737, 6.723], [13.428, 11.388, 1.176], [3.72, 5.659, 11.192], [10.265, 6.251, 1.173], [2.254, 0.373, 13.563], [0.958, 0.101, 7.165], [3.873, 1.502, 0.509], [12.363, 9.06, 8.624], [9.936, 3.963, 4.357], [4.625, 10.248, 2.468], [10.841, 3.716, 13.232], [5.229, 2.841, 8.119], [2.41, 3.959, 5.405], [11.495, 1.699, 6.67], [12.296, 8.057, 12.992], [4.649, 5.075, 8.036], [10.324, 2.147, 3.0]]}}, "structure_relaxed_by_dft": {"cubic_cell_side_angstrom": 14.383, "positions_angstrom": {"Ge": [[13.841, 12.386, 7.714], [3.879, 9.234, 8.008], [11.156, 7.211, 7.657], [1.556, 4.636, 11.092], [14.16, 6.482, 5.287], [3.734, 8.44, 1.291], [0.124, 7.268, 12.463], [2.953, 7.878, 10.47], [1.542, 7.268, 3.016], [10.864, 10.671, 7.781], [5.288, 12.131, 7.11], [6.452, 9.615, 13.952], [12.168, 11.323, 4.549]], "S": [[8.168, 14.078, 12.395], [1.246, 8.178, 5.026], [12.878, 2.674, 10.726], [1.508, 8.818, 1.363], [6.481, 10.395, 6.259], [7.007, 1.672, 3.306], [11.673, 12.758, 8.042], [5.145, 8.813, 6.187], [2.826, 0.662, 3.498], [1.581, 2.913, 9.649], [12.561, 10.1, 2.687], [13.988, 2.972, 9.048], [0.408, 11.342, 9.487], [11.615, 3.71, 6.06], [11.991, 6.983, 5.543], [2.626, 12.495, 13.775], [6.003, 11.706, 13.182], [4.85, 9.014, 10.036], [11.532, 13.442, 4.153], [12.401, 6.906, 0.711], [8.978, 7.701, 7.309], [9.077, 10.61, 9.115], [6.194, 12.565, 9.14], [4.775, 8.145, 13.703], [1.182, 5.995, 14.026], [14.29, 5.755, 3.154], [2.147, 7.891, 8.365], [9.829, 1.639, 8.278], [11.917, 12.844, 0.697], [14.317, 6.088, 10.555]], "Se": [[12.709, 2.324, 1.997], [6.782, 4.78, 1.257], [9.91, 12.747, 11.85], [9.078, 13.858, 1.416], [9.459, 12.915, 3.619], [7.93, 7.312, 3.839], [1.572, 9.08, 11.988], [8.556, 1.678, 11.548], [6.885, 9.837, 1.907], [8.356, 6.587, 12.717], [3.713, 6.418, 2.543], [9.807, 8.071, 2.708], [10.615, 11.559, 13.712], [13.752, 13.74, 12.008], [4.311, 5.768, 5.807], [8.448, 8.922, 12.806], [5.706, 3.348, 2.797], [8.336, 12.711, 8.745], [11.188, 5.501, 9.35], [13.339, 11.645, 11.13], [6.871, 14.306, 1.896], [0.871, 3.949, 13.264], [5.47, 2.195, 13.323], [14.206, 11.142, 5.742], [7.08, 3.007, 6.445], [0.787, 14.337, 3.911], [8.974, 4.743, 9.473], [4.013, 11.737, 12.24], [3.108, 11.434, 7.586], [5.338, 4.463, 13.77], [12.181, 1.818, 14.182], [5.384, 14.14, 5.858], [10.272, 10.272, 5.529], [4.261, 13.447, 3.886], [0.116, 1.12, 5.809], [8.88, 3.068, 13.441], [12.05, 0.655, 10.908], [7.622, 6.379, 10.446], [8.463, 6.145, 5.837], [8.105, 1.021, 7.015], [0.687, 4.935, 6.835], [13.543, 11.553, 1.326], [3.64, 5.728, 11.214], [10.392, 6.276, 1.143], [2.3, 0.291, 13.509], [0.842, 14.303, 7.694], [3.859, 1.357, 0.497], [12.257, 9.017, 8.752], [10.262, 3.999, 4.239], [4.63, 10.361, 2.338], [11.108, 3.744, 13.326], [5.486, 3.258, 8.215], [2.576, 4.244, 5.624], [11.471, 1.676, 6.79], [12.461, 8.211, 13.219], [5.214, 5.525, 8.008], [10.561, 2.099, 3.005]]}}, "run_times": ["melt and quench on a learned NEP in LAMMPS, and an anneal on PET-MAD-S 1.6, 6 runs (100 atoms): 943 to 1,078 s each on 4 vCPUs (AMD EPYC).", "r²SCAN+rVV10 relaxation in VASP, 6 runs (100 atoms): 916 to 2,872 s each on 16 vCPUs (AMD EPYC, Intel Xeon).", "r²SCAN response to a field in VASP, 4 runs (100 atoms): 2,133 to 2,995 s each on 16 vCPUs (AMD EPYC, Intel Xeon).", "r²SCAN+rVV10 force constants in VASP, 4 runs (100 atoms): 514 to 1,040 s each on 16 vCPUs (AMD EPYC, Intel Xeon).", "r²SCAN+rVV10 elastic constants in VASP, 6 runs (100 atoms): 970 to 1,637 s each on 16 vCPUs (AMD EPYC, Intel Xeon).", "HSE06 levels in VASP, 4 runs (100 atoms): 155 to 253 s each on 16 vCPUs (AMD EPYC, Intel Xeon).", "r²SCAN optical spectrum in VASP, 4 runs (100 atoms): 461 to 1,306 s each on 16 vCPUs (AMD EPYC, Intel Xeon)."]}